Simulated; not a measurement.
{"formula": "C13H14N2O3", "space_group": "P-1", "property": "orbital make-up of the electronic states", "method": {"name": "r²SCAN+rVV10, with Löwdin's projections of the states", "program": "our DFT code", "known_error": "In our tests on 61 crystals, our DFT code and VASP agreed within 0.05 eV on a centre and 1 point on a share nine times in ten, but another choice of orbitals often changes a share by 10 to 60% of itself, and typically moves a centre by 0.1 eV, or by 0.3 for an early metal's d and 0.7 for a metal's p."}, "notes": ["Our DFT code projects the states on free atoms' orbitals, made orthogonal by Löwdin's method, and our own script averages over energy, so counts and shares are approximate.", "A shell's centre is the mean energy of the middle 80% of its filled states, over all its element's atoms, and its marks are the means around their 10% and 90% points. Its count includes its share of the bonds, so a formally empty shell has one too.", "Energies are from the valence-band top, and states are counted down to −12 eV. A shell may have gaps between its marks, so its centre is a mean and needn't be a level. Weight in a distant band can pull a mark far out, and the centre too.", "The shares of the highest filled and the lowest empty state are means over any states that are degenerate with them. Those within 0.3 eV can differ, since a flatter band nearby can outweigh that state.", "The rest of the states lies in shells that aren't named, such as most elements' outer s, or in no orbital, as between the atoms.", "The remaining notes are on the crystal's structure and ground state.", "In a crystal of molecules, the gap in r²SCAN+rVV10 was typically 35 to 45% narrower than by G₀W₀ in our tests."], "caution": "Some of these results are doubtful; see the notes after them.", "values": {"filled_shells": {"C 2p": {"electrons_per_atom": 2.7, "centre_eV": -5.83, "lower_mark_eV": -10.0, "upper_mark_eV": -2.2}, "H 1s": {"electrons_per_atom": 0.7, "centre_eV": -6.27, "lower_mark_eV": -10.6, "upper_mark_eV": -3.5}, "O 2p": {"electrons_per_atom": 4.3, "centre_eV": -5.02, "lower_mark_eV": -8.9, "upper_mark_eV": -2.1}, "N 2p": {"electrons_per_atom": 3.5, "centre_eV": -5.12, "lower_mark_eV": -10.0, "upper_mark_eV": -1.9}}, "shares_within_0.3_eV_of_the_valence_band_top_percent": {"C 2p": 64, "N 2p": 18, "O 2p": 16, "H 1s": 1, "the rest": 1}, "shares_within_0.3_eV_of_the_conduction_band_bottom_percent": {"C 2p": 72, "N 2p": 12, "O 2p": 11, "H 1s": 1, "the rest": 4}, "shares_of_the_highest_filled_state_percent": {"C 2p": 64, "N 2p": 18, "O 2p": 15, "H 1s": 1, "the rest": 1}, "shares_of_the_lowest_empty_state_percent": {"C 2p": 74, "O 2p": 12, "N 2p": 8, "H 1s": 1, "the rest": 5}}, "structure": {"cell": {"a": 4.199, "b": 10.472, "c": 13.524, "alpha": 75.1, "beta": 88.41, "gamma": 86.87}, "sites": [["C", "2i", 0.0148, 0.2447, 0.3146], ["C", "2i", 0.0256, 0.7639, 0.0953], ["C", "2i", 0.0626, 0.2499, 0.8022], ["C", "2i", 0.0612, 0.6665, 0.5331], ["C", "2i", 0.073, 0.3271, 0.9555], ["C", "2i", 0.0897, 0.3383, 0.372], ["C", "2i", 0.253, 0.9473, 0.6875], ["C", "2i", 0.2551, 0.3498, 0.7514], ["C", "2i", 0.2608, 0.4289, 0.9034], ["C", "2i", 0.2743, 0.8888, 0.9451], ["C", "2i", 0.2946, 0.4397, 0.3329], ["C", "2i", 0.3583, 0.4397, 0.8027], ["C", "2i", 0.4227, 0.0551, 0.6131], ["H", "2i", 0.0252, 0.8181, 0.2378], ["H", "2i", 0.0093, 0.3188, 0.0349], ["H", "2i", 0.0315, 0.9842, 0.7168], ["H", "2i", 0.0528, 0.9017, 0.9024], ["H", "2i", 0.2709, 0.104, 0.5489], ["H", "2i", 0.3342, 0.5093, 0.3779], ["H", "2i", 0.3208, 0.3568, 0.6722], ["H", "2i", 0.3359, 0.5006, 0.9422], ["H", "2i", 0.4023, 0.8972, 0.7521], ["H", "2i", 0.4206, 0.8063, 0.9293], ["H", "2i", 0.3839, 0.3937, 0.2014], ["H", "2i", 0.4054, 0.9789, 0.9228], ["H", "2i", 0.3591, 0.9831, 0.4171], ["H", "2i", 0.4865, 0.1299, 0.6513], ["O", "2i", 0.1144, 0.2503, 0.227], ["O", "2i", 0.1741, 0.8497, 0.634], ["O", "2i", 0.2087, 0.8666, 0.0519], ["N", "2i", 0.1902, 0.6683, 0.4557], ["N", "2i", 0.4412, 0.458, 0.2428]], "relaxed_in": "r²SCAN+rVV10", "starting_structure": "a measured one from the Crystallography Open Database"}, "ground_state": {"method": "r²SCAN+rVV10", "program": "our DFT code", "energy_above_hull_meV_per_atom": 220, "magnetic_order": "none"}, "notes_on_the_results": {"notes": ["What a shell has below the lowest energy that is counted, as in the 2s bands of N, O and F, is left out, so its count can be short. That limit may run through a band here, so the marks and centres of H 1s may depend on it.", "The remaining notes are on the crystal's structure and ground state.", "Its volume ends 9% smaller than in the measured structure from which it began. The calculation leaves out thermal and zero-point expansion."]}, "run_times": {"this_property": ["Our DFT code, r²SCAN+rVV10 single point with density of states (64 atoms, 54 k-points, 390-point k-mesh for the density of states): 9.1 min on 16 vCPUs (Intel Xeon)."]}}